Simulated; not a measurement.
{"formula": "Hf3Te", "space_group": "I-4", "property": "electric field gradients and quadrupole couplings", "method": {"name": "r²SCAN", "program": "dft", "known_error": "In our tests on 74 crystals, 83 quadrupole couplings of various elements lay typically 10% from the measured ones, and within 25% four times in five, though small ones can be far off."}, "notes": ["The gradients are for atoms at rest. Vzz is the tensor's principal value of largest size. A coupling is the size of eQVzz/h, for the isotope's tabulated quadrupole moment Q (Stone, IAEA, INDC(NDS)-0833, 2021). A site's number counts its element's sites in the structure's order.", "Spin–orbit coupling is left out, which can move the gradients at and beside Hf and Te. In our tests it moved some heavy elements' by next to nothing, and Bi's in Bi₂Se₃ by over half."], "caution": "Some of these results are doubtful; see the notes after them.", "structure": {"cell": {"a": 11.215, "c": 5.596}, "sites": [["Hf", "8g", 0.0175, 0.1432, 0.2287], ["Hf", "8g", 0.0831, 0.6026, 0.0445], ["Hf", "8g", 0.1878, 0.7171, 0.4858], ["Te", "8g", 0.0306, 0.2118, 0.7273]], "relaxed_in": "r²SCAN", "starting_structure": "a calculated one from the Open Quantum Materials Database"}, "values": {"sites": {"Hf1": {"Vzz_1e21_V_per_m2": -22.7, "asymmetry": 0.79, "Vzz_axis": "at 58° to its shortest bond (to Te)", "isotope": "177Hf", "quadrupole_coupling_size_MHz": 1846, "highest_NQR_line_MHz": 369}, "Hf2": {"Vzz_1e21_V_per_m2": -10.4, "asymmetry": 0.65, "Vzz_axis": "at 40° to its shortest bond (to Te)", "isotope": "177Hf", "quadrupole_coupling_size_MHz": 845, "highest_NQR_line_MHz": 173}, "Hf3": {"Vzz_1e21_V_per_m2": -19.4, "asymmetry": 0.38, "Vzz_axis": "towards a neighbouring Hf", "isotope": "177Hf", "quadrupole_coupling_size_MHz": 1581, "highest_NQR_line_MHz": 334}, "Te": {"Vzz_1e21_V_per_m2": 6.08, "asymmetry": 0.81}}}, "ground_state": {"method": "r²SCAN", "program": "dft", "energy_above_hull_meV_per_atom": 41, "magnetic_order": "none"}, "notes_on_the_results": {"notes": ["At Te, a coarser mesh of k-points may change the gradient by up to a quarter, or by 0.04 × 10²¹ V/m² where it is small.", "Where the asymmetry is near 1, Vzz's sign and axis say little."]}, "run_times": {"this_property": ["r²SCAN single point with electric field gradients, 2 runs (16 atoms): 74 s (320 k-points) and 84 s (648 k-points) on 16 vCPUs."]}}